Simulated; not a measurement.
{"series": "Capture at the levels of Ge_Si–C_i in silicon", "what_changes": "the charge", "about": "These values are gathered from the members' own records, and the series may have further members that aren't given here. A pair of members is compared in the methods that have both. The methods disagree on it if two put it in opposite orders, each by more than any stated margin, and it's otherwise too close to tell if one is within that margin. Signs are counted likewise. A percentage is null where the mean size is within the margin. Agreement between methods doesn't show that they're right.", "quantities": [{"quantity": "the level above the valence band, in eV", "methods_and_checks": ["DFT, in supercells of 120 to 224 sites, with the screened hybrid HSE06, r²SCAN with 1/ε∞ of exact exchange (DD-r²SCAN), the middle-range hybrid HISS and plain r²SCAN. Each has its own band edges and its own curves, along the line between the two charges' minima. A small v is a vacancy. HSE06's levels passed their lab check, missing 55 measured ones, mostly in Si, Ge and GaN, by 0.13 eV on average (10% of the gap), while HISS's and r²SCAN's failed it. HSE06's differences within a host missed by 0.14 eV, nearly their own mean size, its only three in oxides were about 0.4 eV too shallow, and no gate oxide or silicon nitride was checked."], "members": [{"member": "(+1/0)", "HSE06": 0.32, "DD-r²SCAN": 0.33, "HISS": 0.51, "r²SCAN": 0.13}, {"member": "(0/-1)", "note": "Its own record has further notes.", "HSE06": 1.03, "DD-r²SCAN": 0.95, "HISS": 1.26, "r²SCAN": 0.72}], "agreement": {"margin": 0.03, "all methods": {"on_each_member's_sign": {"agree": 2, "disagree": 0}, "on_each_pair's_order": {"disagree": 0}}, "DD-r²SCAN against HSE06": {"on_each_member's_sign": {"agree": 2, "disagree": 0}, "on_each_pair's_order": {"disagree": 0}, "mean_difference": -0.035, "mean_absolute_difference_as_percent_of_the_mean_size": 6.7, "mean_absolute_difference_in_changes_between_members_as_percent_of_their_mean_size": 12.7}, "HISS against HSE06": {"on_each_member's_sign": {"agree": 2, "disagree": 0}, "on_each_pair's_order": {"disagree": 0}, "mean_difference": 0.21, "mean_absolute_difference_as_percent_of_the_mean_size": 31.1, "mean_absolute_difference_in_changes_between_members_as_percent_of_their_mean_size": 5.6}, "r²SCAN against HSE06": {"on_each_member's_sign": {"agree": 2, "disagree": 0}, "on_each_pair's_order": {"disagree": 0}, "mean_difference": -0.25, "mean_absolute_difference_as_percent_of_the_mean_size": 37.0, "mean_absolute_difference_in_changes_between_members_as_percent_of_their_mean_size": 16.9}}}, {"quantity": "the mean of the two charges' relaxation energies, in eV", "methods_and_checks": ["DFT, in supercells of 120 to 224 sites, with the screened hybrid HSE06, r²SCAN with 1/ε∞ of exact exchange (DD-r²SCAN), the middle-range hybrid HISS and plain r²SCAN. Each has its own band edges and its own curves, along the line between the two charges' minima. A small v is a vacancy. These missed their lab check: 20 in HSE06, mostly in GaN, were too large by 0.17 eV on average (53% of their mean), as an offset and not a factor, though changes within a host were good to 28%."], "members": [{"member": "(+1/0)", "HSE06": 0.11, "DD-r²SCAN": 0.1, "HISS": 0.14, "r²SCAN": 0.08}, {"member": "(0/-1)", "note": "Its own record has further notes.", "HSE06": 0.12, "DD-r²SCAN": 0.12, "HISS": 0.13, "r²SCAN": 0.11}], "agreement": {"margin": 0.03, "all methods": {"on_each_member's_sign": {"agree": 2, "disagree": 0}, "on_each_pair's_order": {"agree": 0, "disagree": 0}}, "DD-r²SCAN against HSE06": {"on_each_member's_sign": {"agree": 2, "disagree": 0}, "on_each_pair's_order": {"agree": 0, "disagree": 0}, "mean_difference": -0.005, "mean_absolute_difference_as_percent_of_the_mean_size": 4.3, "mean_absolute_difference_in_changes_between_members_as_percent_of_their_mean_size": null}, "HISS against HSE06": {"on_each_member's_sign": {"agree": 2, "disagree": 0}, "on_each_pair's_order": {"agree": 0, "disagree": 0}, "mean_difference": 0.02, "mean_absolute_difference_as_percent_of_the_mean_size": 17.4, "mean_absolute_difference_in_changes_between_members_as_percent_of_their_mean_size": null}, "r²SCAN against HSE06": {"on_each_member's_sign": {"agree": 2, "disagree": 0}, "on_each_pair's_order": {"agree": 0, "disagree": 0}, "mean_difference": -0.02, "mean_absolute_difference_as_percent_of_the_mean_size": 17.4, "mean_absolute_difference_in_changes_between_members_as_percent_of_their_mean_size": null}}}, {"quantity": "the classical barrier to capturing an electron, in eV, where the level is in the gap and the curves give one under 2.5", "methods_and_checks": ["DFT, in supercells of 120 to 224 sites, with the screened hybrid HSE06, r²SCAN with 1/ε∞ of exact exchange (DD-r²SCAN), the middle-range hybrid HISS and plain r²SCAN. Each has its own band edges and its own curves, along the line between the two charges' minima. A small v is a vacancy. These missed their lab check: half of 16 in HSE06 were 0.12 to 2.3 eV where the measured activation energy is under 0.09, so a high one doesn't show that the real capture is slow."], "members": [{"member": "(+1/0)"}, {"member": "(0/-1)", "note": "Its own record has further notes. HSE06's is not found, as the level stops moving.", "r²SCAN": 0.0}]}]}